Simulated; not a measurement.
{"formula": "Y2Pd2O5", "space_group": "P4_2/m", "property": "relaxed structure and formation energy", "method": {"name": "r²SCAN", "program": "dft", "known_error": "On oxides and halides in our tests, it missed measured formation enthalpies by 0.07 eV per atom and volumes by 1% on average. Its competing phases and elements may have used any of our builds. Put on one zero, their energies agreed within 0.13 meV per atom in nine of ten, but about one magnetic run in fifty ended in another state."}, "notes": ["A learned potential took the relaxation's first steps, and DFT finished it. No distortion of lower symmetry was looked for, except any that an order of spins or orbitals brings, so the crystal may be unstable against one.", "The hull is built from a list of measured and predicted phases of these elements, in the same method. Most of those were relaxed by a learned potential and then loosely by DFT, which in a few left the potential's cell as it was.", "In our tests the cohesive energies of 22 transition metals missed by 0.4 eV per atom on average, and a compound carries its elements' errors in proportion.", "A label such as O1 counts that element's sites, in the structure's order.", "The formation energy is relative to hcp Y (ferromagnetic in r²SCAN, unlike the real metal; the moments lower that metal by about 40 meV per Y atom), fcc Pd (ferromagnetic in r²SCAN, unlike the real metal; the moments lower that metal by about 10 meV per Pd atom) and O₂ molecules.", "Our list of phases has no other structure of this formula, so none was compared.", "In our tests on compounds of Rh, Ir, Pd, Pt or Au with oxygen or a halogen, the gap in r²SCAN was typically 30 to 50% narrower than HSE06's, which may itself be too wide."], "structure": {"cell": {"a": 6.405, "c": 5.465}, "sites": [["Y", "4j", 0.1028, 0.2557, 0], ["Pd", "4j", 0.4046, 0.703, 0], ["O", "2e", 0, 0, 0.25], ["O", "8k", 0.1891, 0.6064, 0.2415]], "relaxed_in": "r²SCAN", "before_relaxation": {"source": "a guess, made by putting other elements into another crystal's structure, and relaxing or resizing it with learned potentials", "space_group": "P4_2/m", "cell": {"a": 6.423, "c": 5.457}, "sites": [["Y", "4j", 0.102, 0.2553, 0], ["Pd", "4j", 0.4048, 0.7016, 0], ["O", "2e", 0, 0, 0.25], ["O", "8k", 0.1892, 0.606, 0.2419]]}}, "values": {"formation_energy_eV_per_atom": -2.411, "energy_above_hull_meV_per_atom": 3, "cohesive_energy_eV_per_atom": 5.82, "band_gap_eV": 1.56, "gap_is_direct": false, "least_direct_gap_eV": 1.74, "density_g_per_cm3": 6.97, "volume_Å3_per_atom": 12.45, "magnetic_order": "none", "dimensions_of_bonding": 3, "is_polar": false, "nearest_neighbours_Å": {"Pd–O": 2.01, "Y–O": 2.23}, "neighbours": {"Y": "8 O at 2.23 to 2.66 Å [YO₈ cube]", "Pd": "4 O (2 at 2.01 and 2 at 2.04 Å) and 1 Pd at 2.87 Å [PdO₄ square, angles 82 to 95°]", "O1": "4 Y at 2.23 Å", "O2": "2 Pd at 2.01 and 2.04 Å (115° apart) and 3 Y (1 at 2.38, 1 at 2.45 and 1 at 2.66 Å)"}, "shortest_distances_of_other_pairs_Å": {"Y–Pd": 3.15, "Y–Y": 3.39}, "lowest_mixture_of_other_formulas": [{"formula": "YPd2O4", "space_group": "I4_1/a", "share_of_atoms": 0.622, "formation_energy_eV_per_atom": -1.806, "structure_is_from": "the Materials Project"}, {"formula": "Y2O3", "space_group": "Ia-3", "share_of_atoms": 0.333, "formation_energy_eV_per_atom": -3.871, "structure_is_from": "the Materials Project"}, {"formula": "Pd", "share_of_atoms": 0.044}], "energy_above_that_mixture_meV_per_atom": 3}, "notes_on_the_results": {"notes": ["Through its 8 O, Y shares a face with 1 Y, edges with 5 Y and 5 Pd, and corners with 4 Y and 2 Pd. Through its 4 O, Pd shares edges with 5 Y, and corners with 2 Y and 4 Pd (Pd–O–Pd 115°).", "The relaxed crystal is itself among the listed phases, one built by analogy with a form of Nd₂Pd₂O₅.", "No moments survive from a start with parallel spins.", "The band gap is indirect, from X to Γ. The least direct gap lies at Γ."]}, "run_times": {"relaxation_and_ground_state": ["The learned potential PET-MAD, first guess at the structure, which DFT may not use (18 atoms): 11 s on 4 vCPUs (AMD EPYC).", "r²SCAN single point, 2 runs (18 atoms): 13 s (160 k-points) and 15 s (48 k-points, spin-polarised) on 4 vCPUs (AMD EPYC).", "r²SCAN relaxation (18 atoms, 48 k-points, 5 steps): 14 s on 4 vCPUs (AMD EPYC).", "r²SCAN single point with band energies (18 atoms, 48 k-points, bands at 62 k-points): 9 s on 16 vCPUs (AMD EPYC).", "r²SCAN single point with band energies (18 atoms, 48 k-points, bands at 18 k-points): 16 s on 4 vCPUs (AMD EPYC).", "Together these used 7.0 vCPU-minutes."]}}